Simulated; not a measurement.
{"formula": "Ba2CePaS6", "space_group": "P2_1/c", "property": "band gap", "method": {"name": "HSE06, without phonons or spin–orbit coupling", "program": "dft", "known_error": "We have no test on such magnets, and in our tests on 44 magnetic insulators of 3d metals HSE06 missed the measured gap by 0.7 eV on average."}, "notes": ["The least direct gap is taken within one spin.", "Spin–orbit coupling, which is left out, splits the 5f bands of protactinium, and may change this gap markedly.", "HSE06 with spin–orbit coupling isn't set up here for magnets.", "Coordinates of k are in the reciprocal axes of the conventional cell.", "The remaining notes are on the crystal's structure and ground state.", "Few compounds of Pa have been made, so a missing competing phase is likelier than usual.", "r²SCAN leaves the 4f electron of trivalent Ce at the Fermi level, which can make an insulator a metal. A partly filled 4f shell has several states in r²SCAN, and a calculation can end in one that is up to 0.1 eV per atom above the lowest.", "The ground state's two gaps alone don't show whether spin–orbit coupling has inverted the bands.", "r²SCAN+rVV10 can choose the wrong magnetic order, or give one to a crystal that really has none."], "caution": "The crystal's structure or ground state is in some doubt; see the notes after the results.", "structure": {"cell": {"a": 7.24, "b": 7.593, "c": 12.701, "beta": 124.72}, "sites": [["Ba", "4e", 0.2691, 0.0671, 0.7496], ["Ce", "2a", 0, 0, 0], ["Pa", "2d", 0.5, 0, 0.5], ["S", "4e", 0.1609, 0.0279, 0.2586], ["S", "4e", 0.2548, 0.6908, 0.0494], ["S", "4e", 0.3651, 0.2089, 0.0526]], "relaxed_in": "r²SCAN+rVV10", "starting_structure": "a calculated one from the Alexandria database"}, "values": {"band_gap_eV": 2.92, "gap_type": "indirect, but nearly direct", "valence_top_at": "zone-boundary point k = (0, 0.5, 0.5)", "conduction_bottom_at": "zone-boundary point k = (0.5, 0, 0)", "least_direct_gap_eV": 2.93, "least_direct_gap_at": "zone-boundary point k = (0.5, 0, 0)", "band_gap_with_spin_orbit_eV": null}, "ground_state": {"method": "r²SCAN+rVV10", "program": "dft", "energy_above_hull_meV_per_atom": 0, "band_gap_eV": 0.37, "band_gap_with_spin_orbit_eV": 0.18, "magnetic_order": "ferromagnetic", "kind_of_order_is_decided_in_this_method": false}, "notes_on_the_results": {"notes": ["Both edges belong to the majority spin.", "The remaining notes are on the crystal's structure and ground state.", "The magnetic order is undecided, since the lowest states are too close to rank with confidence. The spins lie 7.2 Å or more apart and hardly couple, so they would be paramagnetic at all but the lowest temperatures."]}, "run_times": {"this_property": ["HSE06 single point with band energies (20 atoms, 18 k-points, bands at 7 k-points, spin-polarised): 17 min on 32 vCPUs (Intel Xeon)."]}}